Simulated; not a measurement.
{"material": "amorphous SiO₂/largely crystalline HfO₂ with an oxide layer of 75% Gd and 25% Ge", "family": "dipole layers between amorphous silica and largely crystalline hafnia", "design": {"dopant": "Ge", "codopant": "Gd", "share": 75}, "added_cations_1e14_per_cm2": {"Gd": 5.44, "Ge": 1.81}, "method": "Learned potentials made this structure. NEP89 quenched the two films, and PET-MAD relaxed them, and then, with every mass set to 25 u, melted the middle of the stack at 5000 K, held it at 3200 K for 4.5 ps, cooled it to 1400 K in 9 ps and then to 100 K, and relaxed it. r²SCAN in VASP at 420 eV (PAW, Γ point, dipole correction) then relaxed it for up to 12 steps, towards 0.12 eV/Å. Atoms tagged 0 stayed where the potentials put them, and those tagged 2 moved as one body. A threshold shift is the vacuum step of a blank, which is the same stack with a layer of HfO₂, less this stack's. The learned potential is poor for open 4f shells, so it melted Y in place of Gd, and only the DFT relaxation tells the two apart. There Gd is trivalent, with its 4f electrons held in the core, so their levels are left out of the gap. Our DFT code has no PAW file of Eu, Gd or Yb with 4f in the core, so VASP calculated these cells. The undoped ones are our DFT code's.", "check_against_measurements": "This method missed its check: for six elements, differences between mean shifts were 0.32 V off, where 0.25 was allowed and predicting no change gives 0.44. That supports a large change's direction, and not its size. The other quantities are unchecked. Measured with Gd alone, in other stacks: about −0.35 V from a cap of unknown dose, though +0.11 V without the gate's silicon overlayer (Caraveo-Frescas et al., Applied Physics Letters, 2012). No measured shift was compared for Ge.", "limits": "There is no silicon channel, gate metal or fixed charge, and the layer was put at the interface by hand. The potentials have no explicit long-range electrostatics. PET-MAD's energies favour large dipoles more than r²SCAN's do, so it probably exaggerates differences between layers. The slab's free faces can set its gap. The melt's height is fixed by an assumed volume for each oxide, which the added thickness mostly repeats.", "note": "This is one small glass. Its step scatters from glass to glass by 0.6 to 1.2 V, depending on the layer, so only the mean of many is a prediction. A state's shares are of its weight inside VASP's PAW spheres, and another division would give other shares.", "zero_of_the_shifts": "The blank only adds HfO₂ to HfO₂, which should shift nothing, yet its vacuum step lies 0.26 ± 0.05 V from that of the stack with no layer, for an unknown cause. So the zero of these shifts is unsure by about that much, and those from the blank were mostly more negative than the measured ones.", "threshold_shift_of_all_cells_V": {"mean": -0.382, "standard_error": 0.074, "cells": 127, "mean_from_the_stack_with_no_layer": -0.122}, "r2SCAN": {"vacuum_step_hafnia_less_silica_eV": -1.328, "slab_gap_eV": 3.313, "highest_filled_state_shares": {"O": 0.8, "Si": 0.0, "Hf": 0.02, "Ge": 0.0, "Gd": 0.18}, "lowest_empty_state_shares": {"O": 0.16, "Si": 0.0, "Hf": 0.83, "Ge": 0.0, "Gd": 0.0}, "threshold_shift_V": -0.221, "largest_force_left_eV_per_angstrom": 0.382, "dopants": {"Gd": {"effective_coordination_number": 4.92, "oxygen_bond_angstrom": 2.265, "share_of_its_oxygens_on_Si": 0.33, "share_of_its_oxygens_on_Hf": 0.62}, "Ge": {"effective_coordination_number": 4.39, "oxygen_bond_angstrom": 1.794, "share_of_its_oxygens_on_Si": 0.25, "share_of_its_oxygens_on_Hf": 0.62}}, "Si_O_Si_bridges": 42, "oxygens_on_one_Si": 12, "O_O_bonds": 0}, "structure_from_the_learned_potentials": {"cell_angstrom": [10.5, 10.5, 29.0], "elements": "O O Si O O O O O O O Si O O O Si Si O O Si Si O O Si Si O O Si O Si Si O Si Si Si Si Si O Si Si O Si O Si O O O O O Si O O O O O O Si O O O O O O O Si O O Si O O O O O Hf O O Hf O O O O O Hf Hf Hf O Hf O O O O Hf O O O Hf O O Hf Hf O O O O O O O Hf O O O Hf Hf Hf O O O O O O O O Hf O O O Hf Hf Hf O Hf O Hf O O Hf O O O O Hf Hf Hf O O Ge O Gd Ge O Gd O O Gd O O O O Gd O O O Gd O Gd O", "tags": "010111010010110100001001011111000111000000000101000011110111110111111000211212212211112222212211112211211212211121122121221121121222211211221221111111111111111111111", "positions_angstrom": [[8.918, 8.432, 8.255], [3.449, 0.397, 12.109], [9.775, 1.052, 7.021], [7.773, 10.122, 9.956], [10.461, 5.94, 13.308], [5.582, 0.911, 10.869], [4.837, 8.443, 7.853], [9.094, 10.413, 12.678], [6.283, 1.078, 8.469], [0.777, 1.049, 6.434], [6.487, 7.848, 11.708], [5.702, 6.305, 5.424], [0.623, 0.522, 11.13], [4.935, 6.341, 9.802], [7.134, 6.383, 6.297], [10.32, 9.744, 11.852], [3.78, 4.45, 5.17], [2.109, 9.531, 5.309], [1.842, 8.138, 6.15], [5.511, 2.351, 7.823], [7.421, 8.395, 12.898], [2.535, 3.349, 7.123], [4.111, 5.93, 5.82], [8.853, 3.452, 10.307], [6.579, 3.515, 7.6], [0.824, 9.013, 12.833], [0.478, 1.458, 9.787], [1.68, 6.39, 11.257], [7.787, 9.852, 13.495], [8.499, 8.683, 9.776], [4.159, 5.885, 7.444], [8.142, 3.76, 7.322], [2.794, 3.078, 8.692], [3.93, 2.956, 15.385], [2.22, 4.905, 11.124], [10.232, 4.491, 12.733], [8.94, 2.442, 6.722], [2.239, 0.499, 6.007], [9.228, 8.556, 6.664], [8.087, 7.658, 5.895], [5.133, 6.892, 8.287], [8.111, 5.044, 6.297], [3.501, 2.99, 5.859], [4.367, 2.756, 8.892], [4.866, 2.257, 6.349], [10.327, 2.807, 10.304], [2.849, 6.98, 5.501], [3.731, 4.861, 11.706], [3.508, 9.333, 8.182], [3.264, 0.193, 7.288], [6.653, 6.576, 7.839], [2.259, 8.384, 7.719], [7.451, 7.623, 10.393], [2.318, 3.273, 15.57], [1.267, 3.936, 12.14], [4.414, 10.195, 11.072], [0.204, 7.961, 6.207], [2.284, 4.308, 9.608], [7.783, 2.194, 10.544], [5.852, 6.453, 12.184], [5.337, 8.917, 11.344], [9.841, 8.762, 10.665], [8.663, 4.085, 8.833], [6.92, 0.944, 9.937], [3.592, 9.83, 9.704], [9.032, 4.441, 11.576], [5.181, 5.39, 11.144], [1.944, 1.779, 9.215], [8.172, 4.663, 15.97], [9.102, 10.183, 6.412], [2.8, 1.732, 5.076], [9.939, 0.973, 8.641], [10.317, 8.211, 23.497], [6.472, 3.947, 18.527], [6.647, 9.865, 17.609], [6.816, 2.963, 23.499], [1.625, 5.342, 20.294], [1.569, 4.256, 23.871], [3.316, 1.488, 22.11], [5.394, 8.257, 19.618], [10.315, 9.462, 21.913], [3.317, 2.962, 23.497], [4.095, 7.556, 14.954], [9.415, 1.367, 18.014], [3.407, 2.975, 19.105], [3.469, 4.827, 19.643], [8.567, 1.817, 23.924], [3.316, 6.739, 22.112], [6.818, 6.738, 22.111], [8.565, 9.506, 23.871], [8.567, 5.626, 22.399], [8.022, 9.7, 15.092], [10.318, 6.74, 22.108], [1.566, 1.815, 23.922], [3.132, 10.382, 16.134], [9.342, 3.213, 19.104], [7.905, 1.778, 16.878], [10.335, 5.006, 19.462], [3.317, 8.212, 23.499], [5.066, 1.816, 23.923], [5.746, 6.669, 15.581], [7.156, 6.629, 17.858], [10.316, 1.489, 22.111], [5.207, 5.591, 20.345], [7.999, 1.128, 19.766], [5.067, 7.066, 23.923], [6.402, 5.129, 16.67], [6.816, 9.461, 21.915], [10.316, 4.213, 21.917], [5.052, 0.571, 20.26], [6.66, 9.974, 19.518], [7.503, 3.276, 19.94], [6.818, 8.211, 23.498], [10.125, 6.759, 18.7], [4.866, 4.106, 15.923], [5.062, 4.256, 23.872], [8.563, 4.258, 23.873], [1.91, 8.057, 19.26], [6.817, 1.489, 22.112], [1.265, 1.606, 17.9], [8.569, 7.065, 23.924], [5.066, 0.375, 22.398], [3.636, 6.129, 18.16], [2.914, 8.308, 16.607], [3.316, 4.212, 21.914], [3.129, 1.077, 19.578], [6.859, 6.823, 19.749], [1.565, 0.376, 22.396], [2.317, 6.458, 14.914], [5.066, 5.626, 22.399], [5.066, 9.506, 23.872], [8.565, 0.377, 22.398], [6.816, 4.211, 21.916], [9.667, 9.905, 18.028], [3.637, 8.143, 18.548], [1.565, 9.506, 23.87], [8.071, 8.442, 19.82], [8.361, 5.314, 20.285], [3.317, 9.46, 21.914], [10.317, 2.962, 23.499], [1.578, 7.204, 13.103], [1.566, 5.626, 22.399], [1.565, 7.066, 23.924], [4.314, 1.581, 16.197], [8.696, 3.168, 15.245], [3.518, 10.237, 18.186], [2.086, 1.636, 13.095], [1.192, 3.014, 16.874], [7.255, 2.58, 14.448], [10.48, 8.792, 19.727], [1.484, 0.326, 20.321], [4.66, 9.558, 15.234], [8.418, 8.331, 16.803], [6.077, 4.076, 11.153], [1.876, 0.541, 14.842], [9.862, 3.364, 13.853], [0.942, 4.54, 17.718], [6.006, 2.45, 12.625], [3.487, 7.841, 13.151], [10.12, 7.597, 15.951], [10.088, 2.525, 16.265], [1.203, 6.702, 16.807], [6.563, 0.39, 13.368], [6.408, 0.638, 15.73], [4.066, 2.638, 13.787]]}, "structure_after_r2SCAN": {"cell_angstrom": [10.5, 10.5, 29.0], "elements": "O O Si O O O O O O O Si O O O Si Si O O Si Si O O Si Si O O Si O Si Si O Si Si Si Si Si O Si Si O Si O Si O O O O O Si O O O O O O Si O O O O O O O Si O O Si O O O O O Hf O O Hf O O O O O Hf Hf Hf O Hf O O O O Hf O O O Hf O O Hf Hf O O O O O O O Hf O O O Hf Hf Hf O O O O O O O O Hf O O O Hf Hf Hf O Hf O Hf O O Hf O O O O Hf Hf Hf O O Ge O Gd Ge O Gd O O Gd O O O O Gd O O O Gd O Gd O", "tags": "010111010010110100001001011111000111000000000101000011110111110111111000211212212211112222212211112211211212211121122121221121121222211211221221111111111111111111111", "positions_angstrom": [[8.918, 8.432, 8.255], [3.477, 0.522, 12.095], [9.775, 1.052, 7.021], [7.793, 10.146, 9.949], [10.55, 6.042, 13.268], [5.578, 0.956, 10.836], [4.837, 8.443, 7.853], [9.106, 10.47, 12.685], [6.283, 1.078, 8.469], [0.777, 1.049, 6.434], [6.491, 7.922, 11.722], [5.702, 6.305, 5.424], [0.609, 0.574, 11.122], [4.906, 6.407, 9.804], [7.134, 6.383, 6.297], [10.323, 9.807, 11.854], [3.78, 4.45, 5.17], [2.109, 9.531, 5.309], [1.842, 8.138, 6.15], [5.511, 2.351, 7.823], [7.38, 8.516, 12.923], [2.535, 3.349, 7.123], [4.111, 5.93, 5.82], [8.852, 3.491, 10.322], [6.579, 3.515, 7.6], [0.862, 9.126, 12.834], [0.467, 1.491, 9.778], [1.838, 6.454, 11.253], [7.765, 9.987, 13.487], [8.515, 8.705, 9.782], [4.159, 5.885, 7.444], [8.142, 3.76, 7.322], [2.794, 3.078, 8.692], [3.966, 3.305, 15.413], [2.292, 4.941, 11.112], [10.264, 4.576, 12.742], [8.94, 2.442, 6.722], [2.239, 0.499, 6.007], [9.228, 8.556, 6.664], [8.087, 7.658, 5.895], [5.133, 6.892, 8.287], [8.111, 5.044, 6.297], [3.501, 2.99, 5.859], [4.367, 2.756, 8.892], [4.866, 2.257, 6.349], [10.335, 2.849, 10.296], [2.849, 6.98, 5.501], [3.822, 4.802, 11.663], [3.508, 9.333, 8.182], [3.264, 0.193, 7.288], [6.653, 6.576, 7.839], [2.259, 8.384, 7.719], [7.472, 7.654, 10.424], [2.442, 3.83, 15.736], [1.302, 4.015, 12.135], [4.413, 10.255, 11.063], [0.204, 7.961, 6.207], [2.303, 4.318, 9.608], [7.797, 2.219, 10.546], [5.846, 6.522, 12.182], [5.358, 8.984, 11.311], [9.857, 8.802, 10.678], [8.663, 4.085, 8.833], [6.933, 0.97, 9.939], [3.58, 9.846, 9.706], [9.08, 4.5, 11.572], [5.237, 5.459, 11.107], [1.94, 1.79, 9.212], [8.149, 5.016, 15.849], [9.102, 10.183, 6.412], [2.8, 1.732, 5.076], [9.939, 0.973, 8.641], [10.206, 8.91, 23.449], [6.499, 4.471, 18.498], [6.656, 10.486, 17.62], [6.706, 3.662, 23.452], [1.507, 5.993, 20.298], [1.459, 4.955, 23.824], [3.206, 2.186, 22.062], [5.335, 8.861, 19.562], [10.204, 10.161, 21.866], [3.206, 3.66, 23.45], [4.074, 7.972, 14.905], [9.485, 1.981, 18.046], [3.374, 3.572, 19.12], [3.332, 5.421, 19.645], [8.456, 2.516, 23.876], [3.206, 7.437, 22.064], [6.707, 7.436, 22.064], [8.454, 10.205, 23.824], [8.456, 6.324, 22.351], [7.932, 9.912, 15.093], [10.207, 7.439, 22.06], [1.455, 2.514, 23.874], [3.123, 10.783, 16.137], [9.283, 3.821, 19.133], [8.098, 2.209, 16.642], [10.243, 5.624, 19.463], [3.206, 8.91, 23.451], [4.956, 2.514, 23.875], [5.657, 7.006, 15.472], [7.059, 7.129, 17.78], [10.206, 2.188, 22.063], [5.084, 6.221, 20.297], [7.953, 1.732, 19.757], [4.957, 7.764, 23.876], [6.435, 5.564, 16.575], [6.705, 10.16, 21.867], [10.205, 4.911, 21.869], [4.957, 1.184, 20.217], [6.583, 10.573, 19.515], [7.451, 3.871, 19.972], [6.707, 8.909, 23.451], [10.042, 7.351, 18.633], [5.049, 4.368, 15.864], [4.952, 4.955, 23.824], [8.453, 4.956, 23.826], [1.909, 8.596, 19.41], [6.706, 2.187, 22.064], [1.281, 2.194, 18.066], [8.458, 7.764, 23.876], [4.956, 1.074, 22.351], [3.525, 6.684, 18.148], [2.919, 8.758, 16.606], [3.206, 4.91, 21.866], [3.02, 1.661, 19.509], [6.754, 7.39, 19.656], [1.455, 1.075, 22.348], [2.342, 6.824, 14.91], [4.956, 6.325, 22.351], [4.955, 10.204, 23.824], [8.455, 1.076, 22.351], [6.706, 4.909, 21.868], [9.717, 10.542, 18.06], [3.568, 8.678, 18.574], [1.454, 10.205, 23.822], [7.966, 9.007, 19.727], [8.269, 5.959, 20.256], [3.206, 10.159, 21.866], [10.206, 3.66, 23.452], [1.645, 7.344, 13.062], [1.455, 6.325, 22.351], [1.455, 7.764, 23.876], [4.293, 1.945, 16.274], [8.658, 3.426, 15.258], [3.38, 10.732, 18.187], [2.058, 1.795, 13.033], [1.284, 3.578, 16.992], [7.223, 2.896, 14.321], [10.458, 9.386, 19.769], [1.391, 0.95, 20.313], [4.609, 9.964, 15.161], [8.53, 8.832, 16.954], [6.21, 4.206, 11.028], [1.815, 0.969, 14.931], [9.88, 3.472, 13.874], [0.998, 5.083, 17.872], [5.923, 2.609, 12.56], [3.516, 8.056, 13.069], [10.211, 8.201, 15.921], [10.191, 3.157, 16.395], [1.236, 7.172, 16.786], [6.594, 0.571, 13.292], [6.409, 1.014, 15.629], [4.001, 2.858, 13.838]]}, "run_times": ["melt and quench of 2 cells with the learned potential PET-MAD, 64 runs (165 atoms): 3,140 to 6,475 s each on 4 vCPUs (AMD EPYC, Intel Xeon).", "r²SCAN relaxation in VASP, 128 runs (165 atoms): 1,196 to 7,557 s each on 16 vCPUs (AMD EPYC, Intel Xeon).", "HSE06 single point in VASP, 4 runs (165 atoms): 1,632 to 2,377 s each on 16 vCPUs (AMD EPYC)."]}